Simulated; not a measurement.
{"formula": "Mg3(BO3)2", "space_group": "Pnnm", "property": "point defect", "of": {"defect": "interstitial Mg"}, "method": {"name": "r²SCAN supercell at one k-point, searched from several starting structures in PBEsol, corrected for its size, and set against HSE06's band edges", "program": "VASP 6.6.1, with our DFT code for the band edges and the permittivity, and pydefect 0.10.1 for the correction"}, "notes": ["Charges from +2 to 0 were calculated, in a supercell of 88 atoms whose images lie 10.0 Å apart. There, at one mean-value k-point, away from Γ, VASP relaxed seven defect structures with PBEsol, and then, with r²SCAN, the best at each charge that the defect held. A relaxation stops, often at its first step in the second functional, once it is predicted to gain under 4 meV more in the first or 8 meV in the second, and that gain is counted. One that runs out of steps may have up to 50 meV left. The size correction (after Kumagai and Oba) uses a static permittivity of 7.0 to 7.4 by axis.", "Only its likeliest places were calculated, so a lower one may have been missed. Only the nearest neighbours are listed, so longer bonds may be left out. HSE06 often makes so wide a gap too narrow, by a few tenths of an eV or, in the widest, by over 2 eV, so levels may lie further from one edge or both than is given, and one just inside the true gap may be missed. The edges' error also passes into the formation energies of charged states, and of those with a shallow or localised carrier.", "The remaining notes are on the crystal's structure and ground state.", "The gap in r²SCAN is typically 20 to 30% too narrow, by our tests."], "caution": "Some of these results are doubtful; see the notes after them.", "values": {"host_band_gap_eV": 7.27, "stable_charges": [2, 0], "further_charges_may_be_stable": true, "transition_levels": [{"charges": "+2/0", "above_valence_band_eV": 5.19, "below_conduction_band_eV": 2.08}], "formation_energy_with_fermi_level_at_valence_band_top_eV": {"+2": -5.54, "0": 4.83}, "formation_energy_with_fermi_level_in_mid_gap_eV": 1.72, "growth_for_these_energies": {"favours_the_defect": "most", "chemical_potentials_from_elements_at_0_K_eV": {"Mg": -1.4}, "in_equilibrium_with": ["solid MgO from the Materials Project", "solid B₆O from the Materials Project"]}, "opposite_growth": {"chemical_potentials_from_elements_at_0_K_eV": {"Mg": -4.97}, "in_equilibrium_with": ["O₂ gas at 1000 K and 1 bar", "solid Mg₂B₂O₅ from the Materials Project"], "adds_to_formation_energy_eV": 3.57}}, "structure": {"cell": {"a": 4.499, "b": 5.39, "c": 8.411}, "sites": [["Mg", "2a", 0, 0, 0], ["Mg", "4f", 0, 0.5, 0.1867], ["B", "4g", 0.4539, 0.2555, 0], ["O", "4g", 0.2508, 0.6793, 0], ["O", "8h", 0.2019, 0.7044, 0.3609]], "relaxed_in": "r²SCAN", "starting_structure": "a measured one from the Crystallography Open Database"}, "ground_state": {"method": "r²SCAN", "program": "our DFT code", "energy_above_hull_meV_per_atom": 0, "magnetic_order": "none"}, "notes_on_the_results": {"notes": ["Aligned by the mean electrostatic potential, HSE06's valence-band top lies 0.90 eV below r²SCAN's, and its conduction-band bottom 0.19 eV above r²SCAN's, whose gap is 6.18 eV with the supercell's settings. Unless it is said below, a deep level stays put while those edges move, so its depth changes by that edge's shift.", "The level (+2/0) is where those two charges cross, but the charge +1 may be stable between them, since the search for a trapped electron found only one that has at most a quarter of its orbital on any one atom, and whose depth this method can't give. Such a carrier can still be a small polaron that one atom shares with its neighbours. By r²SCAN or r²SCAN+rVV10, with the self-interaction taken out, most that we examined had over two thirds of their orbital on seven atoms. The charge of 0 may not be stable at all, since the state at a charge of +1 may lie lower.", "At a charge of +2, it has 6 O at 1.93 to 2.24 Å, and one Mg atom has moved 1.4 Å away from it. At a charge of 0, it has 6 O at 1.93 to 2.33 Å, and one Mg atom has moved 1.5 Å away from it.", "From its element at 0 K, whatever else that would form, it costs 1.40 eV less.", "No run was made at a negative charge, since the search stops where PBEsol shows no level of the defect's own for more electrons, so such a state isn't ruled out.", "These further numbers aren't settled. A state at a charge of +1 isn't counted, since a carrier might trap itself more deeply. If it is counted, then by r²SCAN's own states, at +2, +1 and 0, the metastable (+2/+1) lies 1.70 eV below the conduction-band bottom. At a charge of +1 the search for a trapped electron found one that is bound by 2.67 eV, but only 21% of it lies on its leading atom. The distortion that traps the electron costs 2.89 eV, so that its light would peak at 1.71 eV.", "O₂ is taken as no richer than at 1000 K and 1 bar, and all else is at 0 K. With the Fermi level less than 2.77 eV above the valence-band top its energy is below zero, so it would form until it had pushed the Fermi level back."], "on_the_method": {"known_error": "This sort of defect wasn't checked systematically, but donors' levels deeper than 0.1 eV were 0.4 eV from measured ones on average, and anion vacancies' 0.6 eV; formation energies were 0.5 eV off for Schottky and Frenkel pairs, nearly all in halides, and a like calculation of neutral oxygen vacancies was 0.8 eV off."}}, "run_times": {"this_property": ["Our DFT code, r²SCAN single point (22 atoms, 48 k-points): 7 s on 4 vCPUs (AMD EPYC).", "Our DFT code, HSE06 single point with band energies (22 atoms, 32 k-points, bands at 1 k-point): 38 s on 16 vCPUs (AMD EPYC).", "Our DFT code, r²SCAN single point with band energies (22 atoms, 108 k-points, bands at 4 k-points): 11 s on 4 vCPUs (AMD EPYC).", "Our DFT code, r²SCAN DFPT Γ-point phonons, permittivity and Born charges with their ground state (22 atoms, 48 k-points, further k-points of its own for the field's response): 25 s on 16 vCPUs (AMD EPYC).", "pydefect, finite-size charge corrections, 15 runs: 2 to 4 s each on 4 vCPUs (AMD EPYC), summing to 43 s.", "Its runs, timed or not, include those on the perfect crystal, and any on an element, but not those behind its hull of competing phases."]}}